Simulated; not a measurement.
{"formula": "Cs5AgSb2", "space_group": "R-3m", "property": "band gap", "method": {"name": "HSE06, without phonons or spin–orbit coupling, but for the values that name the coupling", "program": "dft", "known_error": "In our tests on 80 compounds of Cu or Ag, HSE06 missed the measured gap by 0.35 eV on average, and was usually too narrow."}, "notes": ["The change that spin–orbit coupling makes to the gap is from HSE06 made self-consistent with it.", "Coordinates of k are in the reciprocal axes of the conventional cell."], "values": {"band_gap_eV": 1.52, "gap_type": "indirect", "valence_top_at": "zone-boundary point k = (0.5, 0, 0.5)", "conduction_bottom_at": "Γ", "least_direct_gap_eV": 1.9, "least_direct_gap_at": "zone-boundary point k = (0.5, 0, 0.5)", "band_gap_with_spin_orbit_eV": 1.48, "least_direct_gap_with_spin_orbit_eV": 1.85}, "structure": {"cell": {"a": 6.421, "c": 30.052}, "sites": [["Cs", "3a", 0, 0, 0], ["Cs", "6c", 0, 0, 0.1379], ["Cs", "6c", 0, 0, 0.2836], ["Ag", "3b", 0, 0, 0.5], ["Sb", "6c", 0, 0, 0.4113]], "relaxed_in": "r²SCAN+rVV10", "starting_structure": "a calculated one from the Alexandria database"}, "ground_state": {"method": "r²SCAN+rVV10", "program": "dft", "energy_above_hull_meV_per_atom": 0, "band_gap_eV": 1.35, "band_gap_with_spin_orbit_eV": 1.3, "magnetic_order": "none"}, "run_times": {"this_property": ["HSE06 single point with band energies, 2 runs (8 atoms): 8 s (16 k-points, bands at 2 k-points) and 14 s (49 k-points, bands at 3 k-points) on 16 vCPUs (AMD EPYC).", "HSE06+SOC single point with band energies (8 atoms, 16 k-points, bands at 2 k-points): 54 s on 16 vCPUs (AMD EPYC).", "Together these used 20 vCPU-minutes."]}}